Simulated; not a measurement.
{"formula": "C24H37AuCl4O10", "space_group": "P-1", "property": "orbital make-up of the electronic states", "method": {"name": "r²SCAN+rVV10, with Löwdin's projections of the states", "program": "our DFT code", "known_error": "In our tests on 61 crystals, our DFT code and VASP agreed within 0.05 eV on a centre and 1 point on a share nine times in ten, but another choice of orbitals often changes a share by 10 to 60% of itself, and typically moves a centre by 0.1 eV, or by 0.3 for an early metal's d and 0.7 for a metal's p."}, "notes": ["Our DFT code projects the states on free atoms' orbitals, made orthogonal by Löwdin's method, and our own script averages over energy, so counts and shares are approximate.", "A shell's centre is the mean energy of the middle 80% of its filled states, over all its element's atoms, and its marks are the means around their 10% and 90% points. Its count includes its share of the bonds, so a formally empty shell has one too.", "Energies are from the valence-band top, and states are counted down to −12 eV. A shell may have gaps between its marks, so its centre is a mean and needn't be a level. Weight in a distant band can pull a mark far out, and the centre too.", "The shares of the highest filled and the lowest empty state are means over any states that are degenerate with them. Those within 0.3 eV can differ, since a flatter band nearby can outweigh that state.", "The rest of the states lies in shells that aren't named, such as most elements' outer s, or in no orbital, as between the atoms. Most metals' empty p shells aren't projected on, so their neighbours' counts and shares take in part of that weight.", "These states are calculated without spin–orbit coupling, which would split Au 5d."], "caution": "Some of these results are doubtful; see the notes after them.", "structure": {"cell": {"a": 7.578, "b": 8.305, "c": 11.622, "alpha": 85.76, "beta": 89.23, "gamma": 74.53}, "sites": [["Au", "1a", 0, 0, 0], ["H", "1h", 0.5, 0.5, 0.5], ["H", "2i", 0.0268, 0.563, 0.6381], ["H", "2i", 0.0643, 0.5897, 0.2876], ["H", "2i", 0.037, 0.1463, 0.7612], ["H", "2i", 0.108, 0.8376, 0.7703], ["H", "2i", 0.1666, 0.4983, 0.8278], ["H", "2i", 0.1928, 0.2957, 0.1847], ["H", "2i", 0.2268, 0.2797, 0.8144], ["H", "2i", 0.2598, 0.6846, 0.6059], ["H", "2i", 0.2717, 0.0118, 0.2757], ["H", "2i", 0.2974, 0.4162, 0.5039], ["H", "2i", 0.3335, 0.8376, 0.4303], ["H", "2i", 0.3518, 0.6782, 0.2507], ["H", "2i", 0.3574, 0.4922, 0.0918], ["H", "2i", 0.3904, 0.4242, 0.3809], ["H", "2i", 0.4064, 0.6069, 0.8798], ["H", "2i", 0.4092, 0.1797, 0.136], ["H", "2i", 0.4862, 0.0318, 0.3269], ["H", "2i", 0.504, 0.2895, 0.8649], ["C", "2i", 0.0605, 0.4338, 0.6747], ["C", "2i", 0.1013, 0.0798, 0.6884], ["C", "2i", 0.1406, 0.9055, 0.693], ["C", "2i", 0.1468, 0.1668, 0.5912], ["C", "2i", 0.2086, 0.4012, 0.766], ["C", "2i", 0.2248, 0.8198, 0.6009], ["C", "2i", 0.2273, 0.0799, 0.4959], ["C", "2i", 0.2681, 0.9064, 0.5019], ["C", "2i", 0.3353, 0.2352, 0.2108], ["C", "2i", 0.3442, 0.0994, 0.3049], ["C", "2i", 0.4645, 0.4614, 0.1584], ["C", "2i", 0.4788, 0.6215, 0.206], ["O", "2i", 0.1163, 0.3373, 0.5768], ["O", "2i", 0.256, 0.1787, 0.4031], ["O", "2i", 0.3661, 0.4794, 0.4549], ["O", "2i", 0.3766, 0.4062, 0.7117], ["O", "2i", 0.4166, 0.3574, 0.2504], ["Cl", "2i", 0.0531, 0.7133, 0.0101], ["Cl", "2i", 0.3074, 0.9737, 0.9816]], "relaxed_in": "r²SCAN+rVV10", "starting_structure": "a measured one from the Crystallography Open Database"}, "values": {"filled_shells": {"Au 5d": {"electrons_per_atom": 9.0, "centre_eV": -5.1, "lower_mark_eV": -6.7, "upper_mark_eV": -2.5}, "H 1s": {"electrons_per_atom": 0.7, "centre_eV": -6.16, "lower_mark_eV": -10.4, "upper_mark_eV": -2.7}, "C 2p": {"electrons_per_atom": 2.8, "centre_eV": -5.6, "lower_mark_eV": -9.5, "upper_mark_eV": -1.8}, "O 2p": {"electrons_per_atom": 4.5, "centre_eV": -5.19, "lower_mark_eV": -9.8, "upper_mark_eV": -1.5}, "Cl 3p": {"electrons_per_atom": 5.4, "centre_eV": -2.89, "lower_mark_eV": -5.8, "upper_mark_eV": -1.7}}, "shares_within_0.3_eV_of_the_valence_band_top_percent": {"C 2p": 66, "O 2p": 30, "H 1s": 3, "the rest": 1}, "shares_within_0.3_eV_of_the_conduction_band_bottom_percent": {"Cl 3p": 62, "Au 5d": 32, "C 2p": 1, "O 2p": 1, "the rest": 5}, "shares_of_the_highest_filled_state_percent": {"C 2p": 70, "O 2p": 26, "H 1s": 2, "the rest": 2}, "shares_of_the_lowest_empty_state_percent": {"Cl 3p": 60, "Au 5d": 33, "C 2p": 1, "O 2p": 1, "the rest": 5}}, "ground_state": {"method": "r²SCAN+rVV10", "program": "our DFT code", "energy_above_hull_meV_per_atom": 211, "magnetic_order": "none"}, "notes_on_the_results": {"notes": ["What a shell has below the lowest energy that is counted, as in the 2s bands of N, O and F, is left out, so its count can be short. That limit may run through a band here, so the marks and centres of H 1s may depend on it.", "The remaining notes are on the crystal's structure and ground state.", "In r²SCAN+rVV10, a gap as narrow as this crystal's is often half the real one, or less."]}, "run_times": {"this_property": ["Our DFT code, r²SCAN+rVV10 single point with density of states (76 atoms, 48 k-points, 280-point k-mesh for the density of states): 9.3 min on 16 vCPUs (Intel Xeon)."]}}